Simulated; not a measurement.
{"formula": "HgCd2Se3", "space_group": "Cc", "property": "electric field gradients and quadrupole couplings", "method": {"name": "r²SCAN+rVV10", "program": "dft", "known_error": "These runs use's own PAW data, which differ from the ground state's."}, "notes": ["The gradients are for atoms at rest. Vzz is the tensor's principal value of largest size. A coupling is the size of eQVzz/h, for the isotope's tabulated quadrupole moment Q (Stone, IAEA, INDC(NDS)-0833, 2021). A site's number counts its element's sites in the structure's order.", "Spin–orbit coupling is left out, which can move the gradients at and beside Hg. In our tests it moved some heavy elements' by next to nothing, and Bi's in Bi₂Se₃ by over half.", "We haven't compared a gradient at Hg with measurement, so the known error doesn't cover it.", "The remaining notes are on the crystal's structure and ground state.", "The ground state's two gaps alone don't show whether spin–orbit coupling has inverted the bands.", "With spin–orbit coupling a gap in r²SCAN+rVV10 is usually too narrow, unless the bands are inverted, so it needn't be nearer the real one than the gap without."], "caution": "Some of these results are doubtful; see the notes after them.", "values": {"sites": {"Hg": {"Vzz_1e21_V_per_m2": -0.43, "asymmetry": 0.15, "Vzz_axis": "at 35° to its shortest bond (to Se)", "isotope": "201Hg", "quadrupole_coupling_size_MHz": 3.99, "highest_NQR_line_MHz": 2.0}, "Cd1": {"Vzz_1e21_V_per_m2": -0.22, "asymmetry": 0.38}, "Cd2": {"Vzz_1e21_V_per_m2": 0.44, "asymmetry": 0.54}, "Se1": {"Vzz_1e21_V_per_m2": 5.56, "asymmetry": 0.98}, "Se2": {"Vzz_1e21_V_per_m2": 5.3, "asymmetry": 0.01}, "Se3": {"Vzz_1e21_V_per_m2": 5.35, "asymmetry": 0.02}}}, "structure": {"cell": {"a": 7.488, "b": 12.97, "c": 7.495, "beta": 109.52}, "sites": [["Hg", "4a", 0, 0.0839, 0], ["Cd", "4a", 0.0005, 0.25, 0.5007], ["Cd", "4a", 0.4986, 0.083, 0.5007], ["Se", "4a", 0.3732, 0.4159, 0.1234], ["Se", "4a", 0.3744, 0.2486, 0.627], ["Se", "4a", 0.3773, 0.0836, 0.127]], "relaxed_in": "r²SCAN+rVV10", "starting_structure": "a calculated one from the Alexandria database"}, "ground_state": {"method": "r²SCAN+rVV10", "program": "dft", "energy_above_hull_meV_per_atom": 12, "magnetic_order": "none"}, "notes_on_the_results": {"notes": ["Where the asymmetry is near 1, Vzz's sign and axis say little.", "The remaining notes are on the crystal's structure and ground state.", "In r²SCAN+rVV10, a gap as narrow as this crystal's is often half the real one, or less."]}, "run_times": {"this_property": ["r²SCAN+rVV10 single point with electric field gradients (12 atoms, 5×5×5 k-mesh): 1.9 min on 4 vCPUs (Intel Xeon)."]}}